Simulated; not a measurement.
{"formula": "HoCrO4", "space_group": "I4_122", "property": "effective masses", "method": {"name": "r²SCAN+U without spin–orbit coupling or phonons, as the bare bands' conductivity masses, averaged over each edge's carriers at 300 K", "program": "Our DFT code and BoltzTraP2 26.3.1"}, "notes": ["A carrier's mass is the harmonic mean over directions.", "The distance to the next band is the least at one k-point, among the states within 0.1 eV of the edge.", "A density-of-states mass is that of one band with both spins which would hold as many carriers.", "Real 4f levels, which are left out, can lie within the gap, and then take the place of a band edge.", "The moments are held in their order, which a real crystal may have lost at 300 K. Another order, even of nearly the same energy, can halve or double a heavy mass.", "These masses can depend strongly on the U, and with the same U two codes differed by a quarter in one of our tests. Real carriers in such a crystal may hop as small polarons, which are left out.", "Coordinates of k are in the reciprocal axes of the conventional cell.", "The remaining notes are on the crystal's structure and ground state.", "Ho is calculated as trivalent, with its 4f electrons held in the core, so their moment and levels are left out. Its PAW file is pslibrary's, regenerated with an added f projector that was set by agreement with VASP.", "r²SCAN+U can choose the wrong magnetic order, or give one to a crystal that really has none.", "With a U, an order of the d orbitals can distort a crystal far more than it really does."], "caution": "Some of these results are doubtful; see the notes after them.", "structure": {"cell": {"a": 7.074, "c": 6.211}, "sites": [["Ho", "4a", 0, 0, 0], ["Cr", "4b", 0, 0, 0.5], ["O", "16g", 0.0049, 0.6835, 0.925]], "relaxed_in": "r²SCAN+U (U = 1 eV on Cr)", "starting_structure": "a measured one from the Crystallography Open Database"}, "values": {"electron_mass_mₑ": 4.1, "electron_masses_by_direction_mₑ": {"in the ab plane": 6.8, "along c": 2.2}, "electron_density_of_states_mass_mₑ": 6.0, "effective_density_of_conduction_states_at_300_K_per_cm3": 3.7e+20, "conduction_bottom_at": "near k = (0.22, 0.22, 0)", "distance_to_the_next_conduction_band_of_its_spin_eV": 0.24, "distance_to_the_conduction_bottom_of_the_other_spin_eV": 0.65, "hole_mass_mₑ": 5.2, "hole_masses_by_direction_mₑ": {"in the ab plane": 9.1, "along c": 2.8}, "hole_density_of_states_mass_mₑ": 7.8, "effective_density_of_valence_states_at_300_K_per_cm3": 5.5e+20, "valence_top_at": "near k = (0.5, 0.5, 0.44)", "distance_to_the_next_valence_band_of_its_spin_eV": 0.0, "distance_to_the_valence_top_of_the_other_spin_eV": 2.09}, "ground_state": {"method": "r²SCAN+U", "program": "our DFT code", "energy_above_hull_meV_per_atom": 0, "magnetic_order_without_4f_moments": "ferromagnetic"}, "notes_on_the_results": {"notes": ["HSE06 puts the conduction bottom at Γ, so the electrons' masses may differ from these.", "The gap of these bands, 0.38 eV, is well under HSE06's, 1.96, but HSE06 can overstate the gaps of such compounds, so either may be the nearer.", "The real crystal may be a metal, without these band edges.", "The remaining notes are on the crystal's structure and ground state.", "The crystal's structure is within 0.1 Å of space group I4_1/amd.", "The crystal's relaxation began in space group I4_1/amd with 12 atoms in the primitive cell, and didn't keep that symmetry.", "In our tests on oxides of tetravalent or pentavalent Cr, so narrow a gap in r²SCAN with a U was typically a quarter of HSE06's. So it may be several times too narrow, though the only one that we could set against measurement was too wide."], "on_the_method": {"known_error": "We have no test on magnets or on bands as narrow as its electrons' and holes', whose masses depend strongly on the functional and the U, and whose real carriers often hop as small polarons."}}, "run_times": {"this_property": ["Our DFT code, r²SCAN+U single point with band energies, 5 runs (12 atoms, 256 k-points, spin-polarised): from 11 s (bands at 40 k-points) to 37 s (bands at 320 k-points) on 16 vCPUs (AMD EPYC), summing to 2.1 min.", "Our DFT code, r²SCAN+U single point with band energies (12 atoms, 256 k-points, bands at 2 k-points, spin-polarised): 24 s on 4 vCPUs (AMD EPYC).", "BoltzTraP2, band interpolation and Boltzmann transport (12 atoms, 4 bands, 334 irreducible k-points): 6 s on 4 vCPUs (Intel Xeon).", "Together these used 35 vCPU-minutes."]}}